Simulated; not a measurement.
{"material": "amorphous SiO₂/largely crystalline HfO₂ with an oxide layer of 75% In and 25% Mg", "family": "dipole layers between amorphous silica and largely crystalline hafnia", "design": {"dopant": "Mg", "codopant": "In", "share": 75}, "added_cations_1e14_per_cm2": {"In": 5.44, "Mg": 1.81}, "method": "Learned potentials made this structure. NEP89 quenched the two films, and PET-MAD relaxed them, and then, with every mass set to 25 u, melted the middle of the stack at 5000 K, held it at 3200 K for 4.5 ps, cooled it to 1400 K in 9 ps and then to 100 K, and relaxed it. r²SCAN at 500 eV (PAW, Γ point, dipole correction) then relaxed it for up to 12 steps, towards 0.12 eV/Å. Atoms tagged 0 stayed where the potentials put them, and those tagged 2 moved as one body. The undoped stacks' and crystalline oxides' values were calculated beforehand in the DFT code, with the same PAW files. A threshold shift is the vacuum step of a blank, which is the same stack with a layer of HfO₂, less this stack's.", "check_against_measurements": "This method missed its check: for six elements, differences between mean shifts were 0.32 V off, where 0.25 was allowed and predicting no change gives 0.44. That supports a large change's direction, and not its size. The other quantities are unchecked. No measured shift was compared for In.", "limits": "There is no silicon channel, gate metal or fixed charge, and the layer was put at the interface by hand. The potentials have no explicit long-range electrostatics. PET-MAD's energies favour large dipoles more than r²SCAN's do, so it probably exaggerates differences between layers. The slab's free faces can set its gap. The melt's height is fixed by an assumed volume for each oxide, which the added thickness mostly repeats.", "note": "This is one small glass. Its step scatters from glass to glass by 0.6 to 1.2 V, depending on the layer, so only the mean of many is a prediction. A state's shares are as the DFT code divides it among the atoms, and another division would give other shares.", "zero_of_the_shifts": "The blank only adds HfO₂ to HfO₂, which should shift nothing, yet its vacuum step lies 0.26 ± 0.05 V from that of the stack with no layer, for an unknown cause. So the zero of these shifts is unsure by about that much, and those from the blank were mostly more negative than the measured ones.", "threshold_shift_of_all_cells_V": {"mean": -0.276, "standard_error": 0.065, "cells": 128, "mean_from_the_stack_with_no_layer": -0.012}, "r2SCAN": {"vacuum_step_hafnia_less_silica_eV": -1.071, "slab_gap_eV": 3.277, "highest_filled_state_shares": {"Si": 0.0, "O": 0.95, "Hf": 0.02, "In": 0.02, "Mg": 0.0}, "lowest_empty_state_shares": {"Si": 0.02, "O": 0.57, "Hf": 0.06, "In": 0.35, "Mg": 0.01}, "threshold_shift_V": -0.334, "largest_force_left_eV_per_angstrom": 0.101, "dopants": {"In": {"effective_coordination_number": 4.36, "oxygen_bond_angstrom": 2.106, "share_of_its_oxygens_on_Si": 0.21, "share_of_its_oxygens_on_Hf": 0.74}, "Mg": {"effective_coordination_number": 3.92, "oxygen_bond_angstrom": 2.044, "share_of_its_oxygens_on_Si": 0.38, "share_of_its_oxygens_on_Hf": 0.75}}, "Si_O_Si_bridges": 45, "oxygens_on_one_Si": 6, "O_O_bonds": 0}, "structure_from_the_learned_potentials": {"cell_angstrom": [10.5, 10.5, 29.0], "elements": "Si O Si O O Si Si O Si O O O O Si O Si O O O O Si O Si O O Si Si Si O O O O Si O O Si O O O Si O O O Si O Si O O O O O O O Si Si O O O O O O O Si Si Si O Si O O Si O O O Hf O O O Hf Hf O Hf O O O O O O O O O O Hf O O O Hf O O O Hf O O O O O Hf O O O Hf O Hf O Hf Hf O Hf O O O O O Hf Hf O Hf Hf O O O Hf O Hf Hf O O Hf O O O Hf O Hf Hf O O In O In In O O O O O O In O In In Mg O Mg", "tags": "0000110001101111111110100001111010101101010011010100110011100000000011001221112122121221222111111121221122212212212212111222111122122112212221111111111111111111111", "positions_angstrom": [[4.75, 7.036, 8.754], [2.42, 5.132, 6.008], [0.911, 1.338, 6.273], [9.968, 1.146, 5.504], [8.106, 0.722, 12.217], [7.196, 5.507, 9.391], [4.015, 5.354, 6.385], [6.361, 6.863, 8.964], [9.177, 10.267, 5.937], [10.24, 7.901, 9.984], [5.496, 0.902, 11.978], [8.077, 5.046, 8.106], [1.682, 3.408, 12.657], [4.171, 0.661, 11.06], [6.003, 4.603, 9.981], [0.115, 7.953, 11.587], [0.124, 4.569, 10.409], [10.058, 6.582, 12.231], [4.572, 0.629, 9.489], [2.134, 8.827, 9.451], [1.52, 4.737, 9.519], [4.184, 5.686, 7.994], [2.939, 8.414, 10.803], [8.884, 2.545, 8.218], [4.571, 6.675, 5.597], [6.017, 2.934, 6.36], [1.333, 4.062, 6.601], [6.887, 1.576, 11.491], [1.752, 7.897, 11.794], [6.855, 5.317, 13.707], [3.608, 9.704, 11.478], [9.097, 10.41, 7.577], [1.163, 2.079, 13.428], [2.568, 8.235, 5.616], [3.136, 1.873, 11.176], [8.727, 3.839, 7.245], [9.919, 9.341, 12.027], [7.006, 1.363, 9.892], [7.56, 3.459, 6.156], [9.528, 5.217, 11.482], [10.188, 4.301, 6.608], [6.971, 3.095, 11.987], [1.618, 2.688, 5.767], [0.97, 7.788, 8.969], [1.554, 6.283, 9.058], [9.635, 0.384, 11.622], [4.386, 8.223, 7.693], [0.139, 1.313, 12.42], [6.209, 0.022, 7.612], [9.722, 0.704, 10.028], [0.701, 8.116, 7.435], [10.209, 9.089, 5.416], [9.052, 4.247, 12.715], [3.014, 3.38, 11.773], [6.171, 10.5, 5.982], [0.667, 1.459, 7.872], [8.249, 5.731, 10.612], [2.769, 4.417, 10.512], [4.07, 7.316, 10.228], [5.818, 1.536, 5.521], [7.659, 10.104, 5.407], [1.819, 3.884, 8.123], [4.148, 8.184, 6.071], [5.887, 1.155, 8.722], [1.2, 8.951, 6.13], [4.926, 4.071, 5.968], [9.696, 1.158, 8.463], [5.078, 9.391, 5.481], [9.28, 2.142, 18.421], [7.544, 3.876, 13.326], [1.77, 10.483, 6.142], [5.759, 2.565, 7.931], [9.183, 9.602, 18.318], [4.37, 2.44, 23.169], [0.369, 9.444, 21.581], [6.587, 2.73, 17.66], [1.132, 0.49, 16.472], [5.351, 9.578, 19.401], [7.036, 7.69, 22.066], [8.77, 7.755, 16.354], [4.372, 5.939, 23.168], [3.226, 0.691, 23.591], [7.159, 2.787, 14.513], [5.669, 7.689, 23.539], [4.457, 6.82, 12.867], [0.372, 5.942, 21.58], [5.62, 9.443, 21.582], [0.426, 8.844, 14.661], [0.417, 4.19, 23.536], [8.146, 2.44, 21.777], [8.148, 5.941, 21.776], [5.42, 2.358, 19.407], [4.436, 7.399, 18.975], [6.783, 7.8, 19.966], [6.842, 4.032, 19.971], [5.66, 5.909, 19.477], [1.952, 5.912, 17.761], [1.171, 0.651, 19.7], [8.476, 4.19, 23.588], [0.703, 5.95, 19.442], [5.617, 2.442, 21.582], [3.228, 7.691, 23.59], [4.463, 4.322, 19.085], [9.755, 4.499, 19.339], [0.366, 2.439, 21.578], [9.621, 2.439, 23.165], [3.225, 4.191, 23.593], [6.967, 9.117, 14.607], [5.667, 4.189, 23.538], [9.624, 9.439, 23.169], [6.495, 9.178, 17.731], [9.621, 5.939, 23.166], [0.42, 0.691, 23.538], [5.473, 9.133, 15.948], [1.785, 4.191, 22.065], [2.898, 9.441, 21.778], [0.251, 9.184, 19.444], [5.62, 5.94, 21.581], [9.024, 0.599, 15.714], [5.592, 0.69, 15.456], [1.654, 7.712, 19.99], [8.478, 0.692, 23.593], [4.372, 9.441, 23.167], [7.035, 0.69, 22.067], [9.668, 7.327, 19.356], [8.026, 7.852, 18.237], [5.562, 2.572, 15.983], [9.047, 3.873, 16.466], [2.895, 2.441, 21.78], [2.899, 5.939, 21.779], [8.17, 3.993, 18.194], [5.668, 0.692, 23.54], [1.784, 0.69, 22.064], [10.031, 9.397, 16.279], [4.11, 0.806, 19.668], [8.147, 9.441, 21.785], [1.786, 7.69, 22.064], [6.618, 0.684, 19.888], [8.478, 7.688, 23.592], [0.419, 7.692, 23.537], [7.034, 4.19, 22.064], [1.681, 4.192, 19.99], [10.128, 2.171, 16.397], [0.333, 2.659, 19.493], [3.51, 8.53, 15.495], [1.334, 2.791, 17.714], [2.15, 9.884, 14.77], [3.987, 9.671, 17.75], [2.626, 0.775, 18.008], [5.112, 5.485, 11.548], [0.4, 2.66, 14.693], [1.071, 8.76, 17.658], [4.292, 3.888, 12.583], [5.789, 7.1, 15.846], [7.229, 5.887, 18.136], [4.336, 4.248, 15.8], [4.807, 5.818, 14.562], [4.089, 2.221, 17.453], [2.927, 7.801, 17.554], [3.015, 4.119, 17.574], [7.465, 0.516, 14.461], [2.409, 1.099, 13.772], [7.53, 7.235, 14.881]]}, "structure_after_r2SCAN": {"cell_angstrom": [10.5, 10.5, 29.0], "elements": "Si O Si O O Si Si O Si O O O O Si O Si O O O O Si O Si O O Si Si Si O O O O Si O O Si O O O Si O O O Si O Si O O O O O O O Si Si O O O O O O O Si Si Si O Si O O Si O O O Hf O O O Hf Hf O Hf O O O O O O O O O O Hf O O O Hf O O O Hf O O O O O Hf O O O Hf O Hf O Hf Hf O Hf O O O O O Hf Hf O Hf Hf O O O Hf O Hf Hf O O Hf O O O Hf O Hf Hf O O In O In In O O O O O O In O In In Mg O Mg", "tags": "0000110001101111111110100001111010101101010011010100110011100000000011001221112122121221222111111121221122212212212212111222111122122112212221111111111111111111111", "positions_angstrom": [[4.75, 7.036, 8.754], [2.42, 5.132, 6.008], [0.911, 1.338, 6.273], [9.968, 1.146, 5.504], [8.137, 0.656, 12.182], [7.204, 5.506, 9.384], [4.015, 5.354, 6.385], [6.361, 6.863, 8.964], [9.177, 10.267, 5.937], [10.253, 7.85, 10.001], [5.53, 0.862, 11.96], [8.077, 5.046, 8.106], [1.746, 3.321, 12.633], [4.193, 0.642, 11.053], [6.014, 4.578, 9.94], [0.131, 7.903, 11.611], [0.15, 4.568, 10.375], [10.067, 6.527, 12.237], [4.589, 0.595, 9.483], [2.119, 8.847, 9.446], [1.553, 4.749, 9.508], [4.184, 5.686, 7.994], [2.943, 8.413, 10.777], [8.884, 2.545, 8.218], [4.571, 6.675, 5.597], [6.017, 2.934, 6.36], [1.333, 4.062, 6.601], [6.922, 1.519, 11.46], [1.772, 7.866, 11.77], [6.933, 5.183, 13.645], [3.608, 9.694, 11.475], [9.097, 10.41, 7.577], [1.286, 1.943, 13.358], [2.568, 8.235, 5.616], [3.202, 1.887, 11.116], [8.727, 3.839, 7.245], [9.909, 9.29, 12.009], [7.032, 1.317, 9.863], [7.56, 3.459, 6.156], [9.554, 5.173, 11.459], [10.188, 4.301, 6.608], [7.028, 3.047, 11.906], [1.618, 2.688, 5.767], [0.97, 7.788, 8.969], [1.592, 6.295, 9.043], [9.669, 0.332, 11.593], [4.386, 8.223, 7.693], [0.206, 1.237, 12.362], [6.209, 0.022, 7.612], [9.736, 0.68, 10.011], [0.701, 8.116, 7.435], [10.209, 9.089, 5.416], [9.129, 4.144, 12.658], [3.064, 3.377, 11.74], [6.171, 10.5, 5.982], [0.667, 1.459, 7.872], [8.253, 5.696, 10.62], [2.794, 4.433, 10.507], [4.075, 7.328, 10.22], [5.818, 1.536, 5.521], [7.659, 10.104, 5.407], [1.819, 3.884, 8.123], [4.148, 8.184, 6.071], [5.887, 1.155, 8.722], [1.2, 8.951, 6.13], [4.926, 4.071, 5.968], [9.696, 1.158, 8.463], [5.078, 9.391, 5.481], [9.426, 1.792, 18.282], [7.632, 3.751, 13.27], [1.77, 10.483, 6.142], [5.759, 2.565, 7.931], [9.362, 9.267, 18.12], [4.556, 2.088, 22.992], [0.556, 9.092, 21.404], [6.736, 2.397, 17.499], [1.274, 0.162, 16.295], [5.537, 9.254, 19.241], [7.222, 7.338, 21.89], [8.912, 7.439, 16.15], [4.559, 5.587, 22.991], [3.413, 0.339, 23.414], [7.252, 2.623, 14.408], [5.855, 7.337, 23.362], [4.564, 6.748, 12.882], [0.558, 5.59, 21.404], [5.806, 9.091, 21.406], [0.594, 8.548, 14.433], [0.603, 3.838, 23.359], [8.332, 2.088, 21.601], [8.334, 5.589, 21.599], [5.585, 2.015, 19.249], [4.608, 7.042, 18.797], [6.967, 7.457, 19.784], [7.014, 3.689, 19.803], [5.847, 5.573, 19.302], [2.086, 5.588, 17.593], [1.351, 0.296, 19.524], [8.662, 3.838, 23.412], [0.847, 5.61, 19.273], [5.804, 2.09, 21.405], [3.414, 7.339, 23.413], [4.637, 3.99, 18.927], [9.921, 4.147, 19.177], [0.553, 2.087, 21.401], [9.808, 2.087, 22.989], [3.412, 3.839, 23.417], [7.051, 8.822, 14.446], [5.854, 3.837, 23.361], [9.811, 9.087, 22.992], [6.666, 8.882, 17.566], [9.807, 5.587, 22.989], [0.606, 0.339, 23.361], [5.58, 8.86, 15.812], [1.971, 3.839, 21.888], [3.084, 9.089, 21.602], [0.413, 8.838, 19.26], [5.807, 5.588, 21.404], [9.187, 0.263, 15.509], [5.712, 0.423, 15.299], [1.82, 7.368, 19.804], [8.665, 0.34, 23.416], [4.558, 9.089, 22.991], [7.221, 0.338, 21.891], [9.828, 6.988, 19.153], [8.181, 7.527, 18.042], [5.678, 2.293, 15.846], [9.173, 3.526, 16.315], [3.082, 2.089, 21.603], [3.085, 5.587, 21.602], [8.326, 3.651, 18.041], [5.854, 0.34, 23.363], [1.971, 0.338, 21.887], [10.2, 9.05, 16.076], [4.284, 0.466, 19.508], [8.333, 9.089, 21.608], [1.973, 7.338, 21.888], [6.803, 0.346, 19.704], [8.664, 7.336, 23.416], [0.605, 7.34, 23.36], [7.22, 3.838, 21.888], [1.859, 3.849, 19.803], [10.255, 1.822, 16.275], [0.49, 2.318, 19.334], [3.624, 8.263, 15.321], [1.475, 2.437, 17.561], [2.297, 9.637, 14.549], [4.152, 9.331, 17.602], [2.781, 0.432, 17.832], [5.219, 5.454, 11.547], [0.572, 2.479, 14.66], [1.232, 8.418, 17.467], [4.343, 3.868, 12.56], [5.886, 6.832, 15.796], [7.41, 5.547, 17.958], [4.446, 3.974, 15.698], [4.82, 5.607, 14.522], [4.224, 1.898, 17.31], [3.086, 7.463, 17.398], [3.14, 3.791, 17.463], [7.574, 0.212, 14.333], [2.518, 0.919, 13.625], [7.594, 6.937, 14.728]]}, "run_times": ["melt and quench of 2 cells with the learned potential PET-MAD, 64 runs (163 atoms): 2,043 to 5,865 s each on 4 vCPUs (AMD EPYC, Intel Xeon).", "r²SCAN relaxation, 128 runs (163 atoms): 87 to 713 s each on 16 vCPUs (AMD EPYC, Intel Xeon).", "HSE06 single point, 4 runs (163 atoms): 634 to 851 s each on 16 vCPUs (AMD EPYC, Intel Xeon)."]}